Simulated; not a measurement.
{"molecule": "SnMe(NMe2)", "what": "The cross section and rate for the ionisation of (dimethylamido)(methyl)tin by electrons, with its polarisability, in the gas", "formula": "C3H9NSn", "ligands": {"Me": "methyl", "NMe2": "dimethylamido"}, "about": "Each species is calculated as one molecule in vacuum, in its lowest form found. Molecules are chosen to fill series, and some have never been made.", "series": ["The ions of MMe(NMe2), in the gas", "The ions of Sn(NMe2)X, in the gas", "The ions of SnMeX, in the gas", "The ions of SnMeₙ(NMe2), in the gas", "The ions of SnMe₂₋ₙ(NMe2)ₙ, in the gas", "The ions of SnMe(NMe2)ₙ, in the gas"], "method": {"structure": "The lowest form found of the neutral, a singlet, from starts that the learned potential OrbMol-v2 proposed. It was relaxed in ωB97X-D3(BJ), in PySCF.", "cross_section": "The binary-encounter-Bethe (BEB) model of Kim and Rudd (Phys. Rev. A 50, 3954), a formula with no fitted constant, on the binding and kinetic energies of Hartree–Fock orbitals from PySCF 2.15.1. Those are in def2-TZVP. The level with the largest share (94%) of the orbital that ωB97X-D3(BJ)'s ion lacks is moved to ωB97M-V's vertical ionisation energy, as is any that lies above that, and the others keep Hartree–Fock's energies, which are often too deep. The rates depend strongly on those levels, so they're rougher than the peak. It's the total over all the ions that a collision gives, but leaves out excitation followed by autoionisation. Orbitals of like energies are listed together. Atoms beyond Ne have that basis uncontracted, and SBKJC core potentials, after Huo and Kim (Chem. Phys. Lett. 319, 576). Ionisation from those cores is left out.", "on_G₀W₀'s_levels": "The same sum, on ωB97X-D3(BJ)'s orbitals in that basis, with their binding energies from PySCF's G₀W₀ (density-fitted, by analytic continuation), and with no level moved. Each estimates a band of the photoelectron spectrum, without spin–orbit coupling, though beyond about 20 eV a real band often breaks up into satellites. Levels that DFT puts deeper than 40 eV only keep DFT's energies, and are marked so. A level's make-up is Löwdin's, in the free atoms' orbitals.", "dipole_and_polarisability": "ωB97M-V without its VV10 term, in PySCF, with all electrons in x2c-TZVPPall and diffuse functions. The polarisability is the electronic part alone, from the dipole in small static fields."}, "checks_against_measurements": ["On 13 measured peak cross sections of main-group molecules (etchants, CO2 and halides of Si, Ga, Ge and Sn), BEB on Hartree–Fock's levels is off by a mean of 1.54 Å² (20.6%), and it misses the limits that were set beforehand (20% in values, 50% in their differences, and 85% of those with the right sign). Its mean signed error is -9.8%, and its largest is 3.71 Å². Its differences between related molecules are 38% off, and 10 of the 11 that are clearly not zero have the right sign. On those 13, BEB on G₀W₀'s levels is off by 22.7%, and misses the limits too. On 7 more (alcohols, oxides of nitrogen and C2H2), which are too few to judge, the two are off by 12.5% and 20.6%, or 16.1% and 19.5% with a rough value for SiMe4.", "The rates, and the cross sections away from the peak, aren't checked.", "On 240 measured photoelectron bands up to 20 eV, of 50 small closed-shell molecules with no metal (matched in order), G₀W₀ is off by a mean of 0.24 eV (1.6%) and at most 1.0 eV, which passes the limit of 3% that was set beforehand. On 58 measured first bands of closed shells, many with heavy atoms, G₀W₀ is off by a mean of 0.15 eV (1.3%) and at most 0.5 eV, which passes the limit of 3% that was set beforehand. Radicals' aren't checked.", "On 16 measured polarisabilities (of hydrides, halides, three metallocenes and OsO4), ωB97M-V is off by a mean of 0.31 Å³ (3.6%), which passes the limit of 6% that was set beforehand, as do its trends. It had no case like this one, so this counts as unchecked."], "vertical_ionisation_energy_eV": {"ωB97M-V": 8.05, "PBE0-D3(BJ)": 7.9, "r²SCAN-D4": 7.78, "B2GP-PLYP-D3(BJ)": 7.97, "CCSD(T)": 8.04}, "Hartree–Fock_orbitals_[binding_eV,kinetic_eV,electrons]": [[8.3, 17.0, 2, "moved to the ionisation energy"], [9.2, 37.6, 2], [11.5, 32.3, 2], [13.6, 33.1, 2], [14.4, 26.4, 4], [14.7, 23.9, 4], [16.1, 33.4, 2], [16.5, 25.8, 2], [17.6, 26.2, 2], [22.5, 37.6, 2], [24.8, 31.9, 2], [25.6, 36.4, 2], [31.9, 46.2, 2], [305.5, 436.0, 6], [422.7, 602.0, 2]], "BEB_cross_section_Å²": {"10 eV": 0.755, "12 eV": 1.7, "15 eV": 3.24, "20 eV": 6.66, "30 eV": 11.3, "50 eV": 14.7, "70 eV": 15.2, "100 eV": 14.5, "200 eV": 11.2, "500 eV": 6.4, "1000 eV": 3.84}, "its_peak": {"eV": 67, "Å²": 15.2}, "BEB_rate_coefficient_for_Maxwellian_electrons_m³_per_s": {"kT = 2 eV": {"value": 8.7e-16, "with_the_methods'_highest_and_lowest_ionisation_energies": [8.7e-16, 1e-15]}, "kT = 3 eV": {"value": 5.2e-15, "with_the_methods'_highest_and_lowest_ionisation_energies": [5.2e-15, 5.7e-15]}, "kT = 5 eV": {"value": 2.7e-14, "with_the_methods'_highest_and_lowest_ionisation_energies": [2.7e-14, 2.8e-14]}, "kT = 10 eV": {"value": 1.2e-13, "with_the_methods'_highest_and_lowest_ionisation_energies": [1.2e-13, 1.2e-13]}}, "on_G₀W₀'s_levels": {"G₀W₀_levels_[binding_eV,kinetic_eV,electrons,make-up]": [[8.2, 18.9, 2, "40% Sn 5p, 26% Sn 5s"], [8.4, 37.6, 2, "66% N 2p"], [10.7, 34.2, 2, "36% C 2p, 31% N 2p"], [12.9, 33.2, 2, "54% C 2p, 35% H 1s"], [13.6, 26.8, 6, "57% C 2p, 36% H 1s"], [13.9, 21.3, 2, "47% C 2p, 25% Sn 5s"], [15.0, 34.7, 2, "48% C 2p, 28% N 2p"], [15.3, 26.1, 2, "52% C 2p, 25% H 1s"], [16.1, 26.2, 2, "37% C 2p, 27% N 2p"], [20.0, 38.5, 2, "30% H 1s, 23% C 2s"], [21.7, 32.4, 2, "51% C 2s, 38% H 1s"], [22.7, 37.6, 2, "48% C 2s, 32% H 1s"], [27.2, 47.0, 2, "44% N 2s, 26% C 2s"], [279.6, 435.5, 6, "99% C 1s", "DFT's"], [391.8, 601.4, 2, "100% N 1s", "DFT's"]], "BEB_cross_section_Å²": {"10 eV": 0.807, "12 eV": 1.84, "15 eV": 3.75, "20 eV": 7.64, "30 eV": 12.8, "50 eV": 16.4, "70 eV": 16.8, "100 eV": 15.9, "200 eV": 12.2, "500 eV": 6.94, "1000 eV": 4.16}, "its_peak": {"eV": 65, "Å²": 16.8}, "BEB_rate_coefficient_for_Maxwellian_electrons_m³_per_s": {"kT = 2 eV": 9.5e-16, "kT = 3 eV": 5.8e-15, "kT = 5 eV": 3e-14, "kT = 10 eV": 1.3e-13}, "agreement": "Its first level, at 8.24 eV, is 2% above ωB97M-V's vertical ionisation energy without its spin–orbit shift. Its peak is 10% above that on Hartree–Fock's levels, and its rate at kT = 3 eV is 12% above theirs."}, "in_ωB97M-V": {"dipole_moment_D": 0.5, "mean_polarisability_Å³": 14.4}, "atoms_in_ωB97X-D3(BJ)_Å": "Sn 0.000 0.000 0.000; C 0.727 1.524 -1.379; H 0.263 1.419 -2.374; H 1.820 1.459 -1.509; H 0.489 2.530 -0.997; C 0.371 -2.942 -0.568; N 0.622 -1.601 -1.062; C 1.329 -1.612 -2.327; H 1.313 -3.502 -0.407; H -0.168 -2.906 0.393; H -0.242 -3.531 -1.278; H 1.510 -0.590 -2.686; H 0.755 -2.151 -3.106; H 2.310 -2.120 -2.236", "run_times": ["ωB97X-D3(BJ) relaxations of a neutral species, with its vibrations, and its single points in four functionals and with spin–orbit coupling, and its ions at that structure, its Hartree–Fock orbitals and its dipole in small fields, in PySCF (14 atoms): 525 s on 8 vCPUs (AMD EPYC).", "ωB97X-D3(BJ) single points of a neutral and its cation, with the neutral's Hartree–Fock orbitals and G0W0 levels, in PySCF (14 atoms): 58 s on 4 vCPUs (Intel Xeon)."]}